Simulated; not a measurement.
{"formula": "ZrNb4Mo5", "space_group": "P4/mmm", "property": "optical response and colour of a metal", "method": {"name": "r²SCAN", "program": "dft", "known_error": "In our tests on 21 metals, its reflectance near 633 nm missed the measured one by 4 percentage points in the median, but by 19 to 28 in copper, TiN and AuAl₂, and in an earlier test by 38 in VN."}, "notes": ["The spectrum is that of independent particles, without local fields or spin–orbit coupling. The free electrons' damping isn't calculated, but taken as 0.1 eV. The transitions between bands are smeared by 0.1 eV, and their lifetimes, which would smooth peaks and dips, are left out.", "A reflectance is a flat surface's at normal incidence, and the colour is that of its mirror reflection in daylight. They and ε are means over polarisations. The film is free-standing and has that mean ε, and the sunlight is AM1.5G. The sphere is far smaller than the wavelength, and a value for a range is a mean over photon energy.", "The lowest plasmon is taken as the first energy at which ε₁ rises through zero with an ε₂ under 2, or under 5 if that zero is sharp. The strongest peak of energy loss can lie far higher. Over 8 eV ε₁ often grazes zero, so the plasmon can be many eV wide, and another zero could have counted. Its energy hasn't been tested against measurement."], "structure": {"cell": {"a": 3.236, "c": 16.258}, "sites": [["Zr", "1a", 0, 0, 0], ["Nb", "2g", 0, 0, 0.2035], ["Nb", "2g", 0, 0, 0.4015], ["Mo", "1d", 0.5, 0.5, 0.5], ["Mo", "2h", 0.5, 0.5, 0.1079], ["Mo", "2h", 0.5, 0.5, 0.3033]], "relaxed_in": "r²SCAN", "starting_structure": "a calculated one from the Alexandria database"}, "values": {"unscreened_plasma_energy_of_free_electrons_eV": 7.19, "least_unscreened_plasma_energy_over_polarisations_eV": 6.27, "polarisation_of_plasmon_and_onset": "across c", "lowest_plasmon_eV": 11.37, "interband_onset_eV": null, "reflectance_percent": {"450 nm": 55, "550 nm": 55, "633 nm": 58, "650 nm": 59}, "permittivity_at_633_nm": {"ε1": -4.4, "ε2": 21}, "interband_ε2": {"0.5 eV": 87, "0.75 eV": 44, "1 eV": 33, "1.25 eV": 30, "1.5 eV": 22, "2 eV": 20, "3 eV": 21, "5 eV": 19}, "plasmonic_quality_−ε1/ε2_at_633_nm": 0.21, "colour_CIELAB": {"L*": 79, "a*": 3, "b*": 1, "C*": 3}, "sunlight_absorbed_by_an_opaque_piece_percent": 31, "daylight_through_a_10_nm_film_percent": 21, "width_of_hyperbolic_range_eV": 0.0, "absorption_of_a_small_sphere_in_water_um2_per_um3": {"400 to 700 nm": 12, "700 to 1350 nm": 3.7}, "mean_interband_ε2_from_800_to_2500_nm": 39}, "ground_state": {"method": "r²SCAN", "program": "dft", "energy_above_hull_meV_per_atom": 47, "magnetic_order": "none"}, "notes_on_the_results": {"notes": ["The free electrons' plasma energy is 7.19 eV (7.6 across c and 6.3 along c). The plasmon is given for light polarised across c, where the crystal conducts best. That polarisation's ε₁ first rises through zero at 2.34 eV, but with an ε₂ of 19 that is too damped to count as a plasmon. The lowest zero that is sharp, or has little loss, is the plasmon at 11.37 eV.", "Up to 8 eV, the mean ε₂ of the transitions between bands has a local peak of 24 at 3.9 eV. For light polarised across c, the ε₂ of the transitions between bands is already over 1 at 0.3 eV, the lowest energy that is looked at, so no onset is given. A clear window, in which it stays under 1 just above the plasmon, is looked for only where the plasmon lies under 5 eV.", "The absorption of a small sphere of it in water has no strong, clear peak between 0.5 and 5 eV, but rises to 27 μm² per μm³ by 5 eV. The sphere's plasmon needs ε₁ near −3.5 and a small ε₂.", "From 2.34 eV to 2.64 eV, ε₁ is negative for one polarisation and positive for another. But to count as hyperbolic it has to be larger in size than ε₂ in both, and no such range is 0.05 eV wide. Within that stretch it comes nearest at 2.48 eV, where ε is 1.8 + 20i across c and −0.77 + 22i along c."]}, "run_times": {"this_property": ["r²SCAN single point with independent-particle optics (10 atoms, 507 k-points, 171 bands, k·p interpolation between the k-points): 2.3 min on 4 vCPUs (AMD EPYC)."]}}